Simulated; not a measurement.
{"formula": "Ba2YF7", "space_group": "C2/c", "property": "phonon spectrum", "method": {"name": "harmonic phonons by finite displacements in r²SCAN", "program": "Our DFT code for the forces and phonopy 4.13 for the interpolation, with our own scripts for the force constants and sums", "known_error": "In our tests of r²SCAN, 11 of 136 crystals with a measured structure had an imaginary mode, and in 7 crystals whose lowest mode was at 20i to 73i cm⁻¹, VASP's lay within 9 cm⁻¹ of it."}, "notes": ["The LO–TO splitting is from Born charges and ε∞ found by perturbation theory in our DFT code with r²SCAN.", "The optical frequencies at Γ are without the shift of the longitudinal modes.", "The zone's boundary is listed only where a wave doubles the cell.", "A negative frequency is an imaginary one.", "Wavevectors q are in the reciprocal axes of the conventional cell.", "The remaining notes are on the crystal's structure and ground state.", "The gap of a halide in r²SCAN is typically 25 to 35% too narrow, by our tests."], "caution": "Some of these results are doubtful; see the notes after them.", "structure": {"cell": {"a": 13.619, "b": 6.728, "c": 8.099, "beta": 125.43}, "sites": [["Ba", "8f", 0.1785, 0.0061, 0.2579], ["Y", "4e", 0, 0.5134, 0.25], ["F", "4e", 0, 0.8635, 0.25], ["F", "8f", 0.0822, 0.3618, 0.0748], ["F", "8f", 0.126, 0.2586, 0.4549], ["F", "8f", 0.1868, 0.3832, 0.8621]], "relaxed_in": "r²SCAN", "starting_structure": "a calculated one from the Materials Project"}, "values": {"has_imaginary_modes": true, "most_imaginary_frequency_cm-1": -17, "most_imaginary_at": "q = (0, 2/3, 0)", "highest_frequency_cm-1": 438, "optical_frequencies_at_gamma_cm-1": [72, 73, 78, 79, 86, 86, 104, 110, 113, 118, 124, 127, 130, 132, 145, 151, 156, 160, 168, 183, 186, 189, 194, 198, 200, 207, 220, 223, 223, 226, 232, 243, 250, 250, 251, 262, 265, 267, 272, 275, 278, 287, 289, 291, 302, 312, 314, 318, 320, 334, 342, 344, 363, 364, 376, 411, 415], "highest_longitudinal_frequency_at_gamma_cm-1": 438, "frequencies_at_zone_boundary_cm-1": {"q = (1/2, 1/2, 0)": [38, 44, 68, 70, 75, 79, 80, 85, 90, 96, 100, 110, 113, 128, 130, 134, 142, 144, 145, 156, 164, 168, 181, 183, 187, 193, 195, 197, 208, 211, 218, 223, 228, 230, 234, 242, 255, 262, 268, 269, 276, 281, 284, 288, 292, 297, 299, 307, 309, 318, 321, 335, 342, 350, 362, 368, 375, 402, 413, 421], "q = (1/2, 1/2, 1/2)": [40, 59, 62, 78, 80, 83, 87, 90, 91, 99, 104, 114, 119, 120, 124, 130, 134, 141, 154, 157, 167, 174, 180, 184, 185, 191, 193, 197, 209, 213, 219, 222, 228, 232, 236, 238, 249, 259, 261, 267, 279, 282, 286, 289, 292, 292, 297, 310, 315, 322, 326, 335, 338, 353, 363, 368, 370, 386, 419, 421], "q = (1, 0, 0)": [41, 42, 56, 74, 82, 86, 86, 92, 93, 93, 103, 117, 119, 121, 132, 141, 142, 149, 150, 155, 157, 159, 176, 188, 189, 189, 191, 198, 208, 218, 220, 225, 228, 235, 246, 253, 254, 258, 265, 270, 273, 273, 275, 279, 281, 292, 305, 313, 316, 323, 326, 326, 337, 348, 356, 366, 372, 411, 421, 427], "q = (0, 0, 1/2)": [42, 42, 54, 54, 70, 70, 92, 92, 105, 105, 112, 112, 122, 122, 126, 126, 148, 148, 150, 150, 164, 164, 188, 188, 189, 189, 199, 199, 212, 212, 225, 225, 230, 230, 240, 240, 251, 251, 263, 263, 274, 274, 288, 288, 295, 295, 300, 300, 316, 316, 330, 330, 349, 349, 362, 362, 380, 380, 420, 420], "q = (1, 0, 1/2)": [57, 57, 61, 61, 78, 78, 98, 98, 104, 104, 108, 108, 115, 115, 130, 130, 146, 146, 150, 150, 164, 164, 183, 183, 193, 193, 202, 202, 217, 217, 231, 231, 242, 242, 243, 243, 251, 251, 257, 257, 266, 266, 279, 279, 295, 295, 300, 300, 321, 321, 327, 327, 334, 334, 359, 359, 400, 400, 420, 420]}, "dispersion_cm-1": {"(ζ, 0, 0)": {"ζ = 0": [0, 0, 0, 73, 78, 79, 86, 86, 87, 104, 110, 113, 122, 124, 130, 132, 142, 145, 151, 156, 160, 168, 183, 189, 192, 194, 198, 200, 213, 220, 223, 226, 228, 232, 243, 250, 251, 256, 262, 265, 267, 275, 278, 281, 289, 291, 297, 302, 312, 318, 320, 334, 342, 344, 363, 363, 376, 411, 415, 436], "ζ = 1/2*": [28, 33, 59, 70, 74, 80, 85, 86, 92, 100, 110, 111, 119, 125, 128, 135, 145, 145, 147, 154, 163, 163, 183, 186, 189, 192, 197, 199, 208, 219, 222, 227, 236, 237, 240, 247, 254, 257, 260, 260, 268, 276, 279, 280, 288, 292, 303, 305, 316, 319, 319, 333, 335, 357, 358, 365, 371, 412, 419, 431], "ζ = 1": [41, 42, 56, 74, 82, 86, 86, 92, 93, 93, 103, 117, 119, 121, 132, 141, 142, 149, 150, 155, 157, 159, 176, 188, 189, 189, 191, 198, 208, 218, 220, 225, 228, 235, 246, 253, 254, 258, 265, 270, 273, 273, 275, 279, 281, 292, 305, 313, 316, 323, 326, 326, 337, 348, 356, 366, 372, 411, 421, 427]}, "(0, ζ, 0)": {"ζ = 0": [0, 0, 0, 72, 73, 78, 79, 86, 86, 104, 110, 113, 118, 124, 127, 132, 138, 145, 156, 160, 168, 168, 183, 186, 194, 196, 198, 200, 207, 221, 223, 223, 232, 234, 243, 250, 250, 258, 262, 267, 272, 274, 278, 287, 289, 291, 301, 312, 314, 318, 320, 335, 341, 344, 363, 364, 376, 406, 411, 419], "ζ = 1/2*": [-24, 59, 67, 71, 79, 82, 84, 87, 91, 95, 95, 109, 116, 123, 127, 128, 133, 147, 150, 162, 165, 168, 180, 187, 187, 190, 194, 198, 209, 212, 218, 225, 226, 229, 240, 245, 250, 253, 262, 267, 280, 285, 287, 288, 288, 296, 298, 306, 316, 319, 320, 336, 341, 354, 362, 369, 385, 389, 411, 420], "ζ = 7/12*": [-25, 58, 67, 68, 79, 81, 84, 84, 90, 95, 96, 109, 125, 127, 129, 132, 137, 142, 149, 161, 164, 166, 181, 185, 187, 191, 193, 197, 208, 213, 218, 225, 226, 230, 240, 244, 249, 256, 263, 267, 279, 282, 285, 286, 289, 296, 300, 312, 317, 320, 321, 336, 339, 358, 360, 369, 378, 397, 411, 420], "ζ = 1": [41, 42, 56, 74, 82, 86, 86, 92, 93, 93, 103, 117, 119, 121, 132, 141, 142, 149, 150, 155, 157, 159, 176, 188, 189, 189, 191, 198, 208, 218, 220, 225, 228, 235, 246, 253, 254, 258, 265, 270, 273, 273, 275, 279, 281, 292, 305, 313, 316, 323, 326, 326, 337, 348, 356, 366, 372, 411, 421, 427]}, "(0, 0, ζ)": {"ζ = 0": [0, 0, 0, 73, 78, 79, 86, 86, 93, 104, 110, 113, 119, 124, 130, 131, 132, 145, 151, 156, 160, 168, 183, 189, 194, 198, 200, 202, 215, 220, 223, 226, 230, 232, 243, 250, 251, 262, 265, 267, 271, 275, 278, 287, 289, 291, 302, 307, 312, 318, 320, 334, 342, 344, 362, 363, 376, 405, 411, 415], "ζ = 1/4*": [15, 29, 50, 67, 73, 74, 82, 91, 98, 103, 107, 116, 121, 121, 130, 133, 137, 146, 151, 156, 162, 164, 186, 187, 193, 195, 196, 203, 211, 214, 222, 229, 232, 237, 244, 245, 252, 254, 258, 261, 275, 275, 281, 289, 290, 297, 300, 307, 312, 318, 324, 332, 343, 354, 357, 364, 374, 396, 417, 417], "ζ = 1/2": [42, 42, 54, 54, 70, 70, 92, 92, 105, 105, 112, 112, 122, 122, 126, 126, 148, 148, 150, 150, 164, 164, 188, 188, 189, 189, 199, 199, 212, 212, 225, 225, 230, 230, 240, 240, 251, 251, 263, 263, 274, 274, 288, 288, 295, 295, 300, 300, 316, 316, 330, 330, 349, 349, 362, 362, 380, 380, 420, 420]}}, "density_of_states": {"bin_width_cm-1": 25, "percent_of_modes": [0, 2, 4, 9, 7, 7, 6, 9, 6, 8, 7, 10, 6, 5, 5, 2, 4, 0], "percent_imaginary": 0.1}, "mean_frequency_cm-1": null, "zero_point_energy_meV_per_atom": null, "vibrational_entropy_J_per_K_mol_atoms": null, "isochoric_heat_capacity_J_per_K_mol_atoms": null}, "ground_state": {"method": "r²SCAN", "program": "our DFT code", "energy_above_hull_meV_per_atom": 39, "magnetic_order": "none"}, "notes_on_the_results": {"notes": ["The force constants are from frozen waves at 6 distinct wavevectors, on a superlattice that is at least 13 Å across. One more wave was calculated, where the interpolation was imaginary.", "There are imaginary modes at 1 of the 7 wavevectors that were calculated. The lowest calculated mode is 17i cm⁻¹ at q = (0, 2/3, 0). It has 50% of its kinetic energy on F, 39% on Ba and 11% on Y. F moves furthest. So the crystal would probably distort at 0 K, unless zero-point motion prevents it. Heat can make such a structure stable, which harmonic phonons can't show.", "The sums over the modes don't count as values, since they need every mode to be real. With every imaginary mode taken as a real one of the same size, the sums over the zone give a mean frequency of 217 cm⁻¹, a zero-point energy of 40.3 meV per atom, and at 298 K an entropy of 28.7 and a heat capacity of 22.5 J/(K·mol of atoms).", "The dispersion's lines are in the reciprocal axes of the conventional cell, and run from Γ up to the wave that doubles the primitive cell. A point with * is interpolated, which is least sure for the lowest branches, and can make a real mode imaginary. At ζ = 0 the longitudinal modes have their shift for that direction. A mode with * that lies below the lowest calculated one may be the interpolation's own error. Here the interpolation may well make the lowest modes too soft.", "The remaining notes are on the crystal's structure and ground state.", "Another structure of this formula, one from the Materials Project in space group P2_1/c, lies 21 meV per atom below the crystal."]}, "run_times": {"this_property": ["Our DFT code, r²SCAN single point, 34 runs (20 atoms): from 12 s (36 k-points) to 64 s (48 k-points) on 4 vCPUs (Intel Xeon), summing to 25 min.", "Our DFT code, r²SCAN single point, 139 runs: from 11 s to 64 s (both of those: 40 atoms, 24 k-points) on 16 vCPUs, summing to 54 min.", "Our DFT code, r²SCAN DFPT permittivity and Born charges with their ground state (20 atoms, 36 k-points, further k-points of its own for the field's response): 12 s on 16 vCPUs (AMD EPYC).", "phonopy, phonon spectrum and thermal properties from given force constants (20 atoms): 9 s on 4 vCPUs (AMD EPYC).", "phonopy, phonon density of states from given force constants (20 atoms): 5 s on 4 vCPUs (AMD EPYC).", "phonopy, phonon dispersion from given force constants (20 atoms): 2 s on 4 vCPUs (AMD EPYC).", "Together these used 16 vCPU-hours."]}}